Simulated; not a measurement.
{"formula": "NbWO4", "space_group": "Cmmm", "property": "band gap", "method": {"name": "HSE06, without phonons or spin–orbit coupling", "program": "dft", "known_error": "In our tests HSE06 left no gap in two magnets that are measured to have one of about 1 eV or more."}, "notes": ["The calculation keeps the crystal's symmetry, so it could miss a gap that needs orbitals or charges to order, or atoms to pair.", "Spin–orbit coupling, which is left out, can open a gap in a partly filled 4d or 5d shell.", "An atomic sphere holds only a third to three quarters of a 4d or 5d ion's spin.", "The remaining notes are on the crystal's structure and ground state.", "The gap in r²SCAN+U may be too narrow, but a U on Mo or W can also open a gap in a crystal that is really a metal.", "The magnetic orders were compared without spin–orbit coupling, which is strong on W, and can change which is lowest.", "r²SCAN+U can choose the wrong magnetic order, or give one to a crystal that really has none."], "caution": "The crystal's structure or ground state is in some doubt; see the notes after the results.", "structure": {"cell": {"a": 6.76, "b": 6.8, "c": 3.123}, "sites": [["Nb", "2a", 0, 0, 0], ["W", "2c", 0.5, 0, 0.5], ["O", "4g", 0.2904, 0, 0], ["O", "4j", 0, 0.188, 0.5]], "relaxed_in": "r²SCAN+U (U = 3 eV on W)", "starting_structure": "a calculated one from the Alexandria database"}, "values": {"band_gap_eV": 0.0, "sizes_of_the_largest_moments_within_atomic_spheres_μB": {"W": 1.3}}, "ground_state": {"method": "r²SCAN+U", "program": "dft", "energy_above_hull_meV_per_atom": 66, "band_gap_eV": 0.2, "band_gap_with_spin_orbit_eV": 0.23, "magnetic_order": "antiferromagnetic"}, "notes_on_the_results": {"notes": ["The bands touch, cross or nearly do, so any gap is under 0.05 eV.", "The band edges aren't followed once the gap has closed, so how far the bands overlap or have crossed is unknown.", "The remaining notes are on the crystal's structure and ground state.", "Another structure of this formula, one built by analogy in space group I4_1md, lies 13 meV per atom below the crystal.", "The lowest calculated mixture of competing phases rests on the fitted energy of W, with which that metal's compounds are usually off by 0.1 eV for each of its atoms, and seldom by over 0.3. Alloys and other metal-rich compounds of W are left out in r²SCAN+U, and one of them might lower the mixture.", "Against the structure on which the magnetic orders were first compared, the lowest one's relaxation strains the crystal by up to 1.5% and shifts atoms by up to 0.04 Å.", "A U works against bonds between atoms of Mo or W, and favours moments in their place. In this crystal, atoms of Mo or W have moments, and their polyhedra share edges or faces. Not all such neighbours really bond. But if these do, their moments, their couplings and the gap may be false, and a form with shorter bonds may be more stable. An oxide may also seem much more stable than it is: of 36 with such moments, the U lowered the energy above the hull in 28, and by over 100 meV per atom in 11."]}, "run_times": {"this_property": ["HSE06 single point with band energies (12 atoms, 54 k-points, bands at 7 k-points, spin-polarised): 31 s on 16 vCPUs (AMD EPYC).", "PBEsol+U single point (12 atoms, 3×3×3 k-mesh, spin-polarised): 7 s on 4 vCPUs (AMD EPYC).", "HSE06 single point (12 atoms, 54 k-points, spin-polarised): 18 s on 16 vCPUs (AMD EPYC).", "Together these used 14 vCPU-minutes."]}}